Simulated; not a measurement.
{"formula": "Na2NpF6", "space_group": "C2", "property": "effective masses", "method": {"name": "r²SCAN without spin–orbit coupling or phonons, as the bare bands' conductivity masses, averaged over each edge's carriers at 300 K", "program": "The DFT code and BoltzTraP2 26.3.1"}, "notes": ["A carrier's mass is the harmonic mean over directions.", "The distance to the next band is the least at one k-point, among the states within 0.1 eV of the edge.", "The masses are averaged over magnetic domains.", "The moments are held in their order, which a real crystal may have lost at 300 K. Another order, even of nearly the same energy, can halve or double a heavy mass.", "Values are capped at 50 mₑ. A heavier mass is only rough, and the interpolation's noise can make it far too light.", "In reality an actinide's 5f bands are much changed by spin–orbit coupling and by correlation, which are left out, so the figures for any edge that is made of them are only a rough guide.", "The remaining notes are on the crystal's structure and ground state.", "A partly filled 5f shell has several states in r²SCAN, and a calculation can end in one that is up to 0.1 eV per atom above the lowest, with another gap and another ranking of the magnetic orders. An order of the 5f electrons can distort a crystal far more here than it really does: in our tests it strained a cubic one by 3.5%.", "The ground state's moments on neptunium are the spins alone, without the orbital moments that spin–orbit coupling brings. The real moments on neptunium, and their order, may be quite different, or they may vanish.", "r²SCAN puts the filled 5f levels of neptunium too high and the empty ones too low, so the real gap may be much wider than r²SCAN's, as it was by 1.5 to 2 eV in our tests of three dioxides.", "r²SCAN can choose the wrong magnetic order, or give one to a crystal that really has none."], "caution": "Some of these results are doubtful; see the notes after them.", "structure": {"cell": {"a": 12.62, "b": 5.933, "c": 7.384, "beta": 125.78}, "sites": [["Na", "4c", 0.1664, 0, 0.1655], ["Na", "4c", 0.1667, 0.0013, 0.6987], ["Np", "4c", 0.0068, 0.5014, 0.2568], ["F", "2a", 0, 0.2518, 0], ["F", "2b", 0, 0.2515, 0.5], ["F", "4c", 0.0019, 0.8773, 0.7547], ["F", "4c", 0.1249, 0.6253, 0.1226], ["F", "4c", 0.1245, 0.628, 0.6269], ["F", "4c", 0.1863, 0.3144, 0.9355], ["F", "4c", 0.1913, 0.3157, 0.4419]], "relaxed_in": "r²SCAN", "starting_structure": "a calculated one from the Alexandria database"}, "values": {"electron_mass_mₑ": "over 50", "electron_masses_by_direction_mₑ": {"at 10° from the normal to the bc plane": "over 50", "at 10° from c": "over 50", "along b": "over 50"}, "electron_density_of_states_mass_mₑ": 38, "effective_density_of_conduction_states_at_300_K_per_cm3": 5.8e+21, "distance_to_the_next_conduction_band_of_its_spin_eV": 0.0, "hole_mass_mₑ": "over 50", "hole_masses_by_direction_mₑ": {"at 5° from the normal to the bc plane": "over 50", "across that direction": "over 50"}, "hole_density_of_states_mass_mₑ": 48, "effective_density_of_valence_states_at_300_K_per_cm3": 8.2e+21, "distance_to_the_next_valence_band_of_its_spin_eV": 0.0}, "ground_state": {"method": "r²SCAN", "program": "dft", "energy_above_hull_meV_per_atom": 6, "magnetic_order": "antiferromagnetic", "kind_of_order_is_decided_in_this_method": false}, "notes_on_the_results": {"notes": ["Electrons: 640 mₑ at 10° from the normal to the bc plane, 1200 at 10° from c and 1600 along b, with a harmonic mean of 990. Their density-of-states mass, with all bands and valleys, is 37.9 mₑ. At the edge's own wavevector, the next band of its spin lies 0.01 eV higher. Among the states within 0.1 eV of the edge, that vertical distance falls to zero.", "Holes: 370 mₑ at 5° from the normal to the bc plane and 1200 across that direction, with a harmonic mean of 690. Their density-of-states mass, with all bands and valleys, is 47.6 mₑ. At the edge's own wavevector, the next band of its spin lies 0.01 eV lower. Among the states within 0.1 eV of the edge, that vertical distance falls to zero.", "The gap of these bands, 1.65 eV, is well under HSE06's, 4.07, so their edges may be other states than the real ones, or have other shapes.", "The magnetic cell is twice as large as the crystal's primitive cell. That folds the bands, so the next band can be the same one, brought from another wavevector.", "The remaining notes are on the crystal's structure and ground state.", "The crystal's relaxation began in space group P321 with 9 atoms in the primitive cell, and didn't keep that symmetry.", "The crystal lies 6 meV per atom above another structure of this formula, one from our own calculations in space group Immm.", "The magnetic order is undecided, since the lowest states are too close to rank with confidence."], "on_the_method": {"known_error": "We have no test on magnets or on bands as narrow as its electrons' and holes', whose masses depend strongly on the functional, and whose real carriers often hop as small polarons."}}, "run_times": {"this_property": ["r²SCAN single point with band energies, 4 runs (36 atoms, 144 k-points, spin-polarised): from 3.4 min (bands at 71 k-points) to 13 min (bands at 320 k-points) on 16 vCPUs (AMD EPYC), summing to 32 min.", "BoltzTraP2, band interpolation and Boltzmann transport (36 atoms, 24 bands, 71 irreducible k-points): 9 s on 4 vCPUs (AMD EPYC).", "Together these used 8.6 vCPU-hours."]}}